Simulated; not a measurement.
{"formula": "LaYCo3", "space_group": "Cmcm", "property": "orbital make-up of the electronic states", "method": {"name": "r²SCAN, with Löwdin's projections of the states", "program": "our DFT code", "known_error": "In our tests on 61 crystals, our DFT code and VASP agreed within 0.05 eV on a centre and 1 point on a share nine times in ten, but another choice of orbitals often changes a share by 10 to 60% of itself, and typically moves a centre by 0.1 eV, or by 0.3 for an early metal's d and 0.7 for a metal's p."}, "notes": ["Our DFT code projects the states on free atoms' orbitals, made orthogonal by Löwdin's method, and our own script averages over energy, so counts and shares are approximate.", "A shell's centre is the mean energy of the middle 80% of its filled states, over all its element's atoms, and its marks are the means around their 10% and 90% points. Its count includes its share of the bonds, so a formally empty shell has one too.", "Energies are from the Fermi level, and states are counted down to −12 eV, or −17 for La 5d and Y 4d. A shell may have gaps between its marks, so its centre is a mean and needn't be a level. Weight in a distant band can pull a mark far out, and the centre too.", "Densities of states are of both spins, and are converged to about 5%, except beside narrow peaks and in dips. Those at the Fermi level are averaged over about 0.1 eV, so beside a steep edge they take in its tail.", "The rest of the states lies in shells that aren't named, such as most elements' outer s, or in no orbital, as between the atoms. Most metals' empty p shells aren't projected on, so their neighbours' counts and shares take in part of that weight.", "The d shells of La and Y are wide enough to take in part of the neighbours' states, so their weight in the filled states and at the Fermi level can be too high.", "The f shell of La is empty in the free atom, so its count is mixed in from other states, and its weight in the filled states and at the Fermi level depends much on the projection.", "The remaining notes are on the crystal's structure and ground state.", "r²SCAN puts the magnetic metals Cr, Fe and Co too low in energy beside many of their compounds, so one that has been made can seem unstable, most of all where that element is among its competing phases.", "r²SCAN can give a metal moments that are too large, or that the real one lacks, and can choose the wrong order."], "caution": "The crystal's structure or ground state is in some doubt; see the notes after the results.", "values": {"filled_shells": {"La 5d": {"electrons_per_atom": 2.4, "centre_eV": -2.38, "lower_mark_eV": -4.3, "upper_mark_eV": -0.8}, "La 4f": {"electrons_per_atom": 0.2, "centre_eV": -1.75, "lower_mark_eV": -3.3, "upper_mark_eV": -0.7}, "Y 4d": {"electrons_per_atom": 2.1, "centre_eV": -1.83, "lower_mark_eV": -3.7, "upper_mark_eV": -0.5}, "Co 3d": {"electrons_per_atom": 7.8, "centre_eV": -2.32, "lower_mark_eV": -3.8, "upper_mark_eV": -1.0}}, "states_at_the_fermi_level_per_eV_per_atom": 0.38, "mean_states_per_eV_per_atom_in_ranges_from_the_fermi_level": {"−1.5 to 0 eV": 1.03, "−0.3 to 0 eV": 0.34, "0 to 0.3 eV": 0.67, "0 to 1.5 eV": 1.15}, "shares_at_the_fermi_level_percent": {"Co 3d": 52, "Y 4d": 18, "La 5d": 16, "La 4f": 1, "the rest": 13}, "states_at_the_fermi_level_per_eV_per_atom_of_its_element": {"La 5d": 0.3, "La 4f": 0.024, "Y 4d": 0.34, "Co 3d": 0.33}}, "structure": {"cell": {"a": 4.278, "b": 23.612, "c": 3.975}, "sites": [["La", "4c", 0, 0.0726, 0.25], ["Y", "4c", 0, 0.7933, 0.25], ["Co", "4c", 0, 0.3772, 0.25], ["Co", "4c", 0, 0.4754, 0.25], ["Co", "4c", 0, 0.669, 0.25]], "relaxed_in": "r²SCAN", "starting_structure": "a calculated one from the Alexandria database"}, "ground_state": {"method": "r²SCAN", "program": "our DFT code", "energy_above_hull_meV_per_atom": 88, "magnetic_order": "antiferromagnetic"}, "notes_on_the_results": {"notes": ["Within 1.5 eV of the Fermi level the density of states, per eV and atom and averaged over about 0.1 eV, is highest (1.75) at −1.30 eV. Within 1.5 eV of the Fermi level it is lowest (0.34) at −0.05 eV.", "The remaining notes are on the crystal's structure and ground state.", "In its magnetic order, a distortion shifts atoms by up to 0.03 Å, which is averaged out in the structure that is given."]}, "run_times": {"this_property": ["Our DFT code, r²SCAN single point with density of states (20 atoms, 135 k-points, 816-point k-mesh for the density of states, spin-polarised): 8.3 min on 16 vCPUs (AMD EPYC)."]}}